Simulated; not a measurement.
{"formula": "Ge4SeS3", "space_group": "P-1", "property": "band gap's change with temperature", "method": {"name": "the non-adiabatic theory of Allen, Heine and Cardona, with r²SCAN's electrons and harmonic phonons from displaced atoms in a supercell", "program": "VASP 6.6.1, with our DFT code for the Born charges, the electronic permittivity and the expansion's effect on the gap; UPET 0.3.1 for the learned potentials; phonopy 4.13.0 to test the phonons; and our own scripts for the force constants, the longest polar waves, Fröhlich's estimate and the expansion", "known_error": "In our tests on tetrahedral group IV, III–V and II–VI semiconductors, 12 slopes near 300 K were typically 12% off measurement, mostly too gentle, and 15 zero-point shifts 40% off (most against the values in Miglio et al., arXiv:2011.12765), mostly too large in size, but other crystals may err far more: in LiH the method missed nearly all of the gap's measured fall from 0 to 300 K."}, "notes": ["Each shift, and each change of the cell, is from the static crystal, whose atoms are at rest. A band edge's shift is positive upward in energy. The edges' wave vectors are the ground state's, and a real or warm crystal may order its valleys otherwise. Excitons, spin–orbit coupling and the phonons' anharmonicity are left out.", "The thermal expansion is by the quasi-harmonic approximation to first order, in the learned potential PET-OMAD, on a structure that the potential relaxed and DFT didn't. Its strains are put on the cell that is given, and DFT gives their effect on the gap.", "That expansion may be far off, as the learned potential that gives it has no dispersion, which layers, chains and molecules need.", "The phonons were calculated in one supercell, of 64 atoms and with one wave vector for its electrons, and interpolated to a mesh of 14×14×8, with a correction for longer polar waves.", "The vibrations are calculated without rVV10, in the cell that was relaxed with it.", "In our tests on layered HfS₂ and MoSe₂, the gap's fall from 0 to 300 K at a fixed lattice was a fifth and a half of the measured one (PMC9502516 and PMC8978178), and the expansion made both misses larger.", "Fröhlich's binding, αħω, is what the field of the polar phonons alone would give a carrier at its band edge, and is only for comparison. Its mass is the square of the mean of √m over directions and over the edge's bands, a polar phonon's energy from the edge.", "The remaining notes are on the crystal's structure and ground state.", "The gap in r²SCAN+rVV10 is typically 20 to 30% too narrow, by our tests."], "caution": "Some of these results are doubtful; see the notes after them.", "values": {"slope_at_300_K_meV_per_K": null, "zero_point_shift_meV": null, "shift_at_300_K_meV": null, "change_from_0_to_300_K_meV": null, "band_gap_at_300_K_in_r²SCAN+rVV10_eV": null, "by_vibrations_at_a_fixed_lattice": {"slope_at_300_K_meV_per_K": -0.24, "zero_point_shift_meV": -66, "shift_at_300_K_meV": -110}, "valence_edge_at_a_fixed_lattice": {"at": "Γ", "slope_at_300_K_meV_per_K": 0.06, "zero_point_shift_meV": 32, "shift_at_300_K_meV": 39}, "conduction_edge_at_a_fixed_lattice": {"at": "Γ", "slope_at_300_K_meV_per_K": -0.18, "zero_point_shift_meV": -34, "shift_at_300_K_meV": -71}, "frohlich_coupling": {"hole": 0.76, "electron": 0.49}, "frohlich_binding_meV": {"hole": 25, "electron": 16}, "frohlich_mass_m_e": {"hole": 1.2, "electron": 0.47}, "mean_electronic_permittivity": 11.2, "mean_static_permittivity": 18.3, "mean_polar_phonon_meV": 33, "mean_phonon_meV": 21, "rms_displacement_along_one_axis_pm": {"S": {"0 K": 5.5, "300 K": 11.5}, "Ge": {"0 K": 4.8, "300 K": 12.0}, "Se": {"0 K": 4.5, "300 K": 11.1}}}, "structure": {"cell": {"a": 5.772, "b": 5.772, "c": 11.264, "alpha": 101.97, "beta": 101.65, "gamma": 101.43}, "sites": [["Ge", "2i", 0.114, 0.2517, 0.117], ["Ge", "2i", 0.2436, 0.624, 0.6295], ["Ge", "2i", 0.2426, 0.8628, 0.3712], ["Ge", "2i", 0.3783, 0.2492, 0.8776], ["Se", "2i", 0.2989, 0.2984, 0.3498], ["S", "2i", 0.194, 0.2135, 0.6569], ["S", "2i", 0.2077, 0.6945, 0.1495], ["S", "2i", 0.2967, 0.8087, 0.8512]], "relaxed_in": "r²SCAN+rVV10", "starting_structure": "an ordered model of a disordered alloy, made by putting other elements into a structure from the Materials Project or the Crystallography Open Database and relaxing it with the learned potential PET-OMat"}, "ground_state": {"method": "r²SCAN+rVV10", "program": "our DFT code", "energy_above_hull_meV_per_atom": 27, "band_gap_eV": 1.24, "magnetic_order": "none"}, "notes_on_the_results": {"notes": ["The expansion changes the volume by +0.18% at 0 K and +0.89% at 300 K, by which temperature it has changed a by −0.03%, b by +0.10% and c by +0.67%.", "That would move the gap by +13 meV at 0 K and +37 meV at 300 K, with a slope of +0.112 meV/K.", "With that expansion the gap's shifts at 0 and 300 K would be −52 and −73 meV, with a slope of −0.129 meV/K. Those totals are too unsure to be among the values, and the shifts at a fixed lattice aren't those of a real crystal.", "Halving that mesh moves the shifts at 0 and 300 K by 6 and 0 meV, and the slope by 0.02 meV/K.", "Another valley lies close to the conduction edge, and may shift differently.", "In VASP's runs for the vibrations, the gap between the wave vectors of the ground state's edges is 1.27 eV before any shift.", "The modes that slide and bend the layers are therefore rough, and so is the slope, which they feed."]}, "run_times": {"this_property": ["Our DFT code, r²SCAN single point (16 atoms, 84 k-points): 6 s on 16 vCPUs (AMD EPYC).", "Our DFT code, r²SCAN DFPT permittivity and Born charges with their ground state (16 atoms, 84 k-points, further k-points of its own for the field's response): 2.5 min on 16 vCPUs (AMD EPYC).", "The learned potential PET-OMAD, relaxation, and quasi-harmonic phonons in supercells (16-atom unit cell): 87 s on 16 vCPUs (AMD EPYC).", "Our DFT code, r²SCAN+rVV10 single point, 4 runs (16 atoms, 120 k-points): 10 to 12 s each on 16 vCPUs (AMD EPYC), summing to 45 s.", "Our DFT code, r²SCAN+rVV10 single point with band energies, 7 runs (16 atoms): from 7 s (32 k-points, bands at 36 k-points) to 10 s (32 k-points, bands at 60 k-points) on 16 vCPUs (AMD EPYC), summing to 57 s."]}}